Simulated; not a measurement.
{"formula": "Co7Sn8", "space_group": "P2/m", "property": "magnetic moments under pressure", "method": {"name": "r²SCAN, from cells of slightly less and more volume with the shape and atoms relaxed, at 0 K", "program": "dft", "known_error": "In our tests of r²SCAN on three strongly magnetic metals, the net moment's fall with pressure was within 12% of the measured one in two of them, but three times too small in YFe₂, and in 29 crystals whose d ln m/d ln V was 1 or more, another meta-GGA found no magnetic order in half, and typically differed by a factor of two in the rest."}, "notes": ["The values leave out spin–orbit coupling.", "The remaining notes are on the crystal's structure and ground state.", "r²SCAN puts the magnetic metals Cr, Fe and Co too low in energy beside many of their compounds, so one that has been made can seem unstable, most of all where that element is among its competing phases. r²SCAN puts grey tin, the reference for Sn, about 0.1 eV per atom too far below white tin, the metal (against the real difference in Mehl et al., arXiv:2010.07168). So a metal's formation energy can be about 0.1 eV too high for each Sn atom, as our fit to measured intermetallics also finds, with a wide scatter. That changes its energy above the hull only where elemental Sn is a competing phase.", "r²SCAN can give a metal moments that are too large, or that the real one lacks, and can choose the wrong order."], "caution": "The crystal's structure or ground state is in some doubt; see the notes after the results.", "values": {"log_moment_slope_with_log_volume": 0.98, "hydrostatic_bulk_modulus_GPa": 113}, "structure": {"cell": {"a": 5.259, "b": 4.013, "c": 12.394, "beta": 100.49}, "sites": [["Co", "1a", 0, 0, 0], ["Co", "1d", 0.5, 0, 0], ["Co", "1f", 0, 0.5, 0.5], ["Co", "2m", 0.3432, 0, 0.2182], ["Co", "2n", 0.134, 0.5, 0.2862], ["Sn", "2m", 0.1669, 0, 0.8208], ["Sn", "2m", 0.2355, 0, 0.4341], ["Sn", "2n", 0.2774, 0.5, 0.073], ["Sn", "2n", 0.349, 0.5, 0.6671]], "relaxed_in": "r²SCAN", "starting_structure": "a guess, made by putting other elements into another crystal's structure, and relaxing or resizing it with learned potentials"}, "ground_state": {"method": "r²SCAN", "program": "dft", "energy_above_hull_meV_per_atom": 80, "magnetic_order": "ferromagnetic", "kind_of_order_is_decided_in_this_method": false}, "notes_on_the_results": {"notes": ["With 2% less and more volume (steps of 0.02 in ln V), and the shape and atoms relaxed, in the same magnetic order, the pressure changes by +2.37 and −2.14 GPa, which is a bulk modulus of 113 GPa. Each 1% of volume changes a by 0.35%, b by 0.24% and c by 0.43%, and the angles too.", "The integral of the spin density's size, which is 0.53 μB per atom, changes by −1.97% when squeezed and by +1.96% when stretched, so d ln m/d ln V is 0.98. The net moment changes by −0.077 and +0.076 μB per formula unit.", "The remaining notes are on the crystal's structure and ground state.", "The magnetic order is undecided, since the lowest states are too close to rank with confidence."]}, "run_times": {"this_property": ["r²SCAN relaxation in a fixed cell, 7 runs (15 atoms, 360 k-points, spin-polarised): from 63 s (3 steps) to 2.3 min (4 steps) on 16 vCPUs (AMD EPYC), summing to 12 min."]}}